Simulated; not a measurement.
{"formula": "MgPd6Zn", "space_group": "P4/mmm", "property": "relaxed structure and formation energy", "method": {"name": "r²SCAN", "program": "dft", "known_error": "On alloys and other crystals with few anions or none in our tests, it missed measured formation enthalpies by 0.05 eV per atom and volumes by 1.5% on average. Its competing phases and elements may have used any of our builds. Put on one zero, their energies agreed within 0.13 meV per atom in nine of ten, but about one magnetic run in fifty ended in another state."}, "notes": ["A learned potential took the relaxation's first steps, and DFT finished it. No distortion of lower symmetry was looked for, except any that an order of spins or orbitals brings, so the crystal may be unstable against one.", "The hull is built from a list of measured and predicted phases of these elements, in the same method. Most of those were relaxed by a learned potential and then loosely by DFT, which in a few left the potential's cell as it was.", "In our tests the cohesive energies of 22 transition metals missed by 0.4 eV per atom on average, and a compound carries its elements' errors in proportion.", "The states at the Fermi level are averaged over about 0.1 eV.", "A label such as Pd1 counts that element's sites, in the structure's order.", "The formation energy is relative to hcp Mg, fcc Pd (ferromagnetic in r²SCAN, unlike the real metal; the moments lower that metal by about 10 meV per Pd atom) and hcp Zn.", "Our list of phases has no other structure of this formula, so none was compared."], "structure": {"cell": {"a": 5.496, "c": 3.932}, "sites": [["Mg", "1a", 0, 0, 0], ["Pd", "2f", 0, 0.5, 0], ["Pd", "4k", 0.2536, 0.2536, 0.5], ["Zn", "1c", 0.5, 0.5, 0]], "relaxed_in": "r²SCAN", "before_relaxation": {"source": "a calculated one from the Alexandria database", "space_group": "P4/mmm", "cell": {"a": 5.579, "c": 3.931}, "sites": [["Mg", "1a", 0, 0, 0], ["Pd", "2f", 0, 0.5, 0], ["Pd", "4k", 0.2537, 0.2537, 0.5], ["Zn", "1c", 0.5, 0.5, 0]]}}, "values": {"formation_energy_eV_per_atom": -0.388, "energy_above_hull_meV_per_atom": 35, "cohesive_energy_eV_per_atom": 3.86, "band_gap_eV": 0.0, "states_at_fermi_level_per_eV_per_atom": 1.0, "unenhanced_sommerfeld_coefficient_mJ_per_K2_per_mol_of_atoms": 2.36, "density_g_per_cm3": 10.18, "volume_Å3_per_atom": 14.85, "magnetic_order": "none", "dimensions_of_bonding": 3, "is_polar": false, "nearest_neighbours_Å": {"Pd–Pd": 2.71, "Pd–Zn": 2.74, "Mg–Pd": 2.75}, "neighbours": {"Mg": "12 Pd (4 at 2.75 and 8 at 2.78 Å) [cuboctahedron]", "Pd1": "2 Mg at 2.75 Å, 2 Zn at 2.75 Å and 8 Pd at 2.76 Å [cuboctahedron]", "Pd2": "8 Pd (2 at 2.71, 4 at 2.76 and 2 at 2.79 Å), 2 Zn at 2.74 Å and 2 Mg at 2.78 Å [cuboctahedron]", "Zn": "12 Pd (8 at 2.74 and 4 at 2.75 Å) [cuboctahedron]"}, "shortest_distances_of_other_pairs_Å": {"Mg–Zn": 3.89, "Mg–Mg": 3.93, "Zn–Zn": 3.93}, "lowest_mixture_of_other_formulas": [{"formula": "MgPd5", "space_group": "Cmmm", "share_of_atoms": 0.375, "formation_energy_eV_per_atom": -0.334, "structure_is_from": "Alexandria"}, {"formula": "Pd2Zn", "space_group": "Pnma", "share_of_atoms": 0.375, "formation_energy_eV_per_atom": -0.48, "structure_is_from": "the Materials Project"}, {"formula": "MgPd3", "space_group": "I4/mmm", "share_of_atoms": 0.25, "formation_energy_eV_per_atom": -0.471, "structure_is_from": "the Materials Project"}], "energy_above_that_mixture_meV_per_atom": 35}, "notes_on_the_results": {"notes": ["No lower state came from starting with parallel or opposed spins. The first, coarse run had moments, which died in the relaxation."]}, "run_times": {"relaxation_and_ground_state": ["The learned potential PET-MAD, first guess at the structure, which DFT may not use (8 atoms): 18 s on 4 vCPUs (AMD EPYC).", "r²SCAN single point, 11 runs: from 7 s (8 atoms, 300 k-points, light settings) to 34 s (16 atoms, 150 k-points, spin-polarised, light settings) on 4 vCPUs (AMD EPYC), summing to 3.0 min.", "r²SCAN relaxation, 2 runs (8 atoms, 300 k-points, spin-polarised, 6 steps): 13 to 14 s each on 16 vCPUs (AMD EPYC).", "r²SCAN single point with band energies (8 atoms, 350 k-points, bands at 194 k-points): 18 s on 4 vCPUs (AMD EPYC).", "Together these used 22 vCPU-minutes."]}}